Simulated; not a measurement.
{"formula": "Ca3Cu3Zn", "space_group": "Cmcm", "property": "electric field gradients and quadrupole couplings", "method": {"name": "r²SCAN", "program": "dft", "known_error": "In our tests on 74 crystals, 83 quadrupole couplings of various elements lay typically 10% from the measured ones, and within 25% four times in five, though small ones can be far off."}, "notes": ["The gradients are for atoms at rest. Vzz is the tensor's principal value of largest size. A coupling is the size of eQVzz/h, for the isotope's tabulated quadrupole moment Q (Stone, IAEA, INDC(NDS)-0833, 2021). A site's number counts its element's sites in the structure's order."], "caution": "Some of these results are doubtful; see the notes after them.", "values": {"sites": {"Ca1": {"Vzz_1e21_V_per_m2": 1.07, "asymmetry": 0.56, "isotope": "43Ca", "quadrupole_coupling_size_MHz": 1.05, "highest_NQR_line_MHz": 0.218}, "Ca2": {"Vzz_1e21_V_per_m2": -1.91, "asymmetry": 0.81, "isotope": "43Ca", "quadrupole_coupling_size_MHz": 1.89, "highest_NQR_line_MHz": 0.376}, "Cu1": {"Vzz_1e21_V_per_m2": 4.71, "asymmetry": 0.83, "Vzz_axis": "along a", "isotope": "63Cu", "quadrupole_coupling_size_MHz": 25.0, "highest_NQR_line_MHz": 13.9}, "Cu2": {"Vzz_1e21_V_per_m2": 3.64, "asymmetry": 0.89, "Vzz_axis": "at 90° to its shortest bond (to Zn)", "isotope": "63Cu", "quadrupole_coupling_size_MHz": 19.4, "highest_NQR_line_MHz": 10.9}, "Zn": {"Vzz_1e21_V_per_m2": -3.77, "asymmetry": 0.87, "isotope": "67Zn", "quadrupole_coupling_size_MHz": 11.1, "highest_NQR_line_MHz": 3.01}}}, "structure": {"cell": {"a": 4.214, "b": 10.643, "c": 13.43}, "sites": [["Ca", "4c", 0, 0.0113, 0.25], ["Ca", "8f", 0, 0.2755, 0.6053], ["Cu", "4c", 0, 0.3214, 0.25], ["Cu", "8f", 0, 0.4376, 0.0851], ["Zn", "4a", 0, 0, 0]], "relaxed_in": "r²SCAN", "starting_structure": "a guess, made by putting other elements into another crystal's structure, and relaxing or resizing it with learned potentials"}, "ground_state": {"method": "r²SCAN", "program": "dft", "energy_above_hull_meV_per_atom": 0, "magnetic_order": "none"}, "notes_on_the_results": {"notes": ["By Löwdin's projections, Cu1's d orbitals hold 9.77 electrons, and dxy + dx²−y² − (dxz + dyz)/2 − dz² is 0.00, with z along the axis of Vzz; Cu2's d orbitals hold 9.79 electrons, and dxy + dx²−y² − (dxz + dyz)/2 − dz² is −0.01, with z along the axis of Vzz. These counts move charge from anions to cations, so they compare only between sites with like neighbours, and to about 0.03 electron. A positive imbalance makes Vzz more positive, but uneven p orbitals, which aren't counted, often outweigh it.", "At Ca1, Ca2 and Zn, a coarser mesh of k-points may change the gradient by up to a quarter, or by 0.04 × 10²¹ V/m² where it is small.", "Where the asymmetry is near 1, Vzz's sign and axis say little.", "The remaining notes are on the crystal's structure and ground state.", "Learned potentials relaxed some other structures of this formula and put them higher, and DFT didn't calculate them, so one may still be lower."]}, "run_times": {"this_property": ["r²SCAN single point with electric field gradients, 2 runs (14 atoms): 17 s (324 k-points) and 21 s (648 k-points) on 16 vCPUs (AMD EPYC).", "r²SCAN single point (14 atoms, 324 k-points): 34 s on 16 vCPUs (Intel Xeon).", "Together these used 19 vCPU-minutes."]}}